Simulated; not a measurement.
{"formula": "BaSn(AsO4)2", "space_group": "C2/m", "property": "electronic permittivity and Born charges", "method": {"name": "HSE06 perturbation theory, with the ions held, on the structure from r²SCAN", "program": "dft", "known_error": "In our tests of HSE06 on 19 crystals without moments, the electronic permittivity was typically 2% from the measured one, and at worst 35% too low."}, "notes": ["The indices and the reflectance, at normal incidence, hold well below the gap and above the vibrations, and the polarisability is by Clausius and Mossotti's relation. A single permittivity is a mean over directions, and the single index and the reflectance follow from the mean electronic permittivity. The principal indices are listed lowest first, and the birefringence is their spread.", "Tensors have x along a and y in the plane of a and b, and a Born tensor is that of the atom at its site's listed position, with a row for each direction of the field. An element's sites are numbered in the structure's order.", "The structure's stability wasn't tested in HSE06.", "The values leave out spin–orbit coupling.", "The remaining notes are on the crystal's structure and ground state.", "The gap in r²SCAN is typically 20 to 30% too narrow, by our tests."], "values": {"electronic_permittivity": 2.94, "refractive_index": 1.72, "principal_refractive_indices": [1.694, 1.725, 1.726], "birefringence": 0.032, "reflectance_below_the_gap": 0.069, "electronic_polarisability_Å3_per_formula_unit": 17.1, "electronic_permittivity_tensor": [[2.89, 0, -0.04], [0, 2.98, 0], [-0.04, 0, 2.96]], "born_charges_e": [{"site": "Ba", "mean": 2.75, "tensor": [[2.53, 0, 0.01], [0, 2.5, 0], [-0.43, 0, 3.22]]}, {"site": "Sn", "mean": 4.34, "tensor": [[4.48, 0, -0.89], [0, 4.66, 0], [0.66, 0, 3.87]]}, {"site": "As", "mean": 3.52, "tensor": [[3.42, 0, 0.43], [0, 3.88, 0], [-0.3, 0, 3.26]]}, {"site": "O1", "mean": -1.7, "tensor": [[-2.38, 0, -0.76], [0, -1.18, 0], [-0.63, 0, -1.54]]}, {"site": "O2", "mean": -1.63, "tensor": [[-1.66, 0, 0.31], [0, -1.34, 0], [0.45, 0, -1.88]]}, {"site": "O3", "mean": -1.87, "tensor": [[-1.44, -0.7, 0.23], [-0.69, -2.47, 0.36], [0.18, 0.31, -1.69]]}]}, "structure": {"cell": {"a": 8.316, "b": 5.51, "c": 7.994, "beta": 94.67}, "sites": [["Ba", "2a", 0, 0, 0], ["Sn", "2c", 0, 0, 0.5], ["As", "4i", 0.3735, 0, 0.7067], ["O", "4i", 0.2425, 0, 0.5352], ["O", "4i", 0.3092, 0, 0.8977], ["O", "8j", 0.0078, 0.249, 0.3077]], "relaxed_in": "r²SCAN", "starting_structure": "a calculated one, made by putting other elements into a structure from the Materials Project or the Crystallography Open Database and relaxing it with the learned potential PET-OMat"}, "ground_state": {"method": "r²SCAN", "program": "dft", "energy_above_hull_meV_per_atom": 0, "magnetic_order": "none"}, "run_times": {"this_property": ["HSE06 single point (12 atoms, 18 k-points): 11 s on 16 vCPUs (AMD EPYC).", "HSE06 DFPT permittivity and Born charges with their ground state (12 atoms, 18 k-points, further k-points of its own for the field's response): 51 s on 16 vCPUs (AMD EPYC).", "Together these used 17 vCPU-minutes."]}}